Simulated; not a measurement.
{"material": "amorphous Zr₃₆Al₂₆La₂₆Ti₁₂ oxide", "nominal_atomic_percent": {"Al": 9.49, "La": 9.49, "O": 63.5, "Ti": 4.38, "Zr": 13.14}, "how_its_cells_were_made": "The learned potential PET-MAD-S 1.6 cooled 6 melts of about 100 atoms (starting temperature 4000 to 4400 K) at 87 to 96 K/ps, with its pressure corrected to DFT's, to 45% of their starting temperature, and then to 300 K in a few ps. VASP, in r²SCAN+rVV10 without spin, then relaxed each glass's atoms and volume at 0 K. Springs kept the hot anions from pairing. So fast a quench leaves more disorder than a real glass has, and the composition may really crystallise or unmix.", "cell": "Number 1 of 6. One cell's values scatter about the glass's.", "atoms_in_the_cell": {"Al": 10, "La": 10, "O": 64, "Ti": 4, "Zr": 13}, "structure": {"method": "A learned potential's quench, last relaxed in r²SCAN+rVV10 by our DFT code.", "cubic_cell_side_angstrom": 10.968, "positions_angstrom": {"Al": [[10.5, 7.27, 4.67], [10.44, 1.21, 6.6], [7.76, 6.4, 5.39], [5.6, 10.03, 4.82], [1.9, 2.44, 7.84], [5.43, 5.98, 10.49], [0.11, 6.87, 2.09], [4.51, 3.9, 8.18], [7.48, 4.84, 8.48], [5.02, 2.98, 2.1]], "La": [[10.61, 3.99, 4.74], [7.1, 1.54, 7.5], [7.8, 1.64, 4.03], [10.86, 2.09, 1.56], [2.11, 5.52, 6.47], [8.43, 9.64, 2.11], [10.0, 6.99, 7.9], [10.13, 10.52, 9.45], [5.0, 7.5, 7.06], [2.59, 1.64, 4.32]], "O": [[8.95, 7.73, 5.61], [9.99, 8.2, 3.15], [8.11, 3.22, 8.82], [9.35, 2.29, 5.78], [1.29, 8.23, 2.09], [8.83, 3.71, 0.47], [4.12, 10.64, 5.62], [6.88, 0.14, 5.73], [2.77, 3.98, 8.49], [4.79, 8.98, 3.5], [7.75, 5.75, 7.04], [8.76, 5.63, 9.46], [2.23, 10.15, 3.91], [3.23, 6.12, 3.33], [2.03, 0.82, 1.24], [0.72, 8.54, 5.12], [9.12, 10.42, 4.45], [6.44, 9.47, 0.72], [0.62, 0.08, 5.87], [10.82, 10.42, 1.7], [2.61, 1.73, 9.64], [6.42, 8.71, 5.78], [0.65, 8.91, 7.84], [10.82, 6.05, 6.04], [4.94, 2.2, 8.2], [5.78, 4.85, 9.06], [1.37, 5.73, 1.2], [8.55, 5.52, 4.09], [2.55, 0.85, 7.29], [1.43, 9.75, 10.3], [8.8, 8.76, 10.73], [4.48, 4.84, 6.64], [5.75, 10.32, 8.28], [7.72, 0.37, 9.76], [6.51, 3.0, 5.66], [8.27, 8.85, 8.17], [0.36, 1.24, 3.67], [9.25, 0.12, 7.33], [3.28, 9.36, 8.11], [3.22, 7.91, 5.62], [0.72, 7.15, 9.93], [3.5, 3.49, 1.13], [6.5, 10.65, 3.28], [0.74, 3.7, 10.72], [9.94, 1.62, 10.36], [9.3, 3.27, 3.0], [1.71, 3.18, 6.11], [3.73, 5.88, 10.69], [4.42, 1.28, 2.33], [0.31, 4.94, 8.45], [8.38, 1.03, 1.67], [6.71, 5.8, 0.81], [2.69, 6.77, 8.33], [4.41, 0.25, 10.73], [9.44, 6.32, 1.39], [3.35, 9.26, 1.49], [5.95, 2.57, 0.59], [4.05, 3.55, 3.65], [6.48, 3.72, 2.94], [6.07, 6.27, 4.96], [0.14, 2.09, 8.05], [1.41, 3.56, 3.07], [0.36, 6.06, 3.63], [6.28, 7.4, 9.74]], "Ti": [[3.34, 1.68, 0.33], [1.85, 8.34, 9.02], [2.51, 4.75, 2.31], [1.61, 9.87, 1.13]], "Zr": [[10.21, 3.51, 9.46], [8.22, 6.85, 10.9], [6.89, 9.47, 9.65], [2.98, 8.15, 3.45], [2.28, 9.82, 6.2], [5.45, 4.39, 4.84], [8.24, 9.62, 6.17], [3.97, 0.35, 8.64], [8.17, 4.71, 2.25], [0.13, 10.14, 3.89], [1.84, 5.39, 10.06], [5.01, 10.34, 1.83], [7.76, 2.01, 0.05]]}}, "density": {"method": "The volume that VASP's r²SCAN+rVV10 gave after the learned potential's quench.", "known_error": "It was 4% from the measured density (root mean square) in 45 oxide glasses and dense films.", "g_per_cm3": 5.11}, "thermal_conductivity": {"method": "Calculated by the harmonic theory of Allen and Feldman, in r²SCAN+rVV10 without spin, by our plane-wave PAW DFT code. That relaxed the cell's atoms again at its volume, to 0.003 eV/Å, and found its force constants by perturbation theory, at 500 eV and Γ. They were interpolated to 4×4×4 wavevectors, with the long-ranged forces of the Born charges. A mode's diffusivity sums its couplings to the others by the heat flux, and we gave that sum's delta function a Gaussian's standard deviation of 1.1 meV, which is four spacings of the lower half of the modes. The modes have Bose–Einstein statistics, and the structure is frozen at every temperature. Anharmonicity, the long free paths of sound waves, any electrons' heat and a film's interfaces are left out.", "known_error": "It usually reads low, and it failed its check on films. For about 55 bulk oxide glasses at room temperature, it gave a median 0.8 of the measured value, and 0.65 to 1.1 for eight in ten. About a quarter of those were measured as diffusivities, which we multiplied by our own heat capacities. For 19 oxide and nitride films the median was 0.8 too, but that range was 0.5 to 1.6, and it predicted the changes between one laboratory's films no better than assuming none. In–Zn and In–Ga–Zn oxides read 0.45 to 0.75, and no oxide of Hf or Zr could be checked. Other temperatures are nearly unchecked, and the cold values can be much lower still, as Si₃N₄'s was at 100 K.", "at_300_k_w_per_m_k": 0.931, "along_x_y_and_z_at_300_k_w_per_m_k": [0.917, 0.909, 0.968], "by_temperature_w_per_m_k": {"100 K": 0.441, "150 K": 0.626, "200 K": 0.762, "250 K": 0.861, "300 K": 0.931, "400 K": 1.02, "500 K": 1.07, "600 K": 1.1}}, "dielectric_response": {"method": "Perturbation theory in r²SCAN+rVV10 by our DFT code, on a shifted 2×2×2 mesh, with the ions' part from the harmonic modes at Γ. One soft mode can dominate that part in a cell.", "known_error": "These weren't themselves checked against measurements. In 356 oxide cells both constants were a median 2% above those of a method in VASP, whose static constant erred by about 25% against measured oxides. That one was 1.6 to 1.8 times too high for five of nine films with much La or Zr, and only 0.4 to 0.6 of the four highest measured constants, those of Nb₂O₅, SrTa₂O₆, LaLuO₃ and a bismuth borate.", "electronic_dielectric_constant": 4.16, "static_dielectric_constant": 20.1, "mean_born_charges_e": {"Al": 3.02, "La": 4.19, "O": -2.4, "Ti": 4.55, "Zr": 4.85}}, "run_times": ["r²SCAN+rVV10 relaxation, perturbation theory with a field and Allen–Feldman sums in our DFT code (101 atoms): 718 s on 16 vCPUs (AMD EPYC)."]}